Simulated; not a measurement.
{"formula": "Ag2AlF6", "space_group": "P2_1/c", "property": "electric field gradients and quadrupole couplings", "method": {"name": "r²SCAN", "program": "dft", "known_error": "In our tests on 74 crystals, none a known magnet or with a U, 83 quadrupole couplings lay typically 10% from the measured ones, but small ones can be far off, and in four salts with nearly degenerate d orbitals Fe's Mössbauer splittings were mostly 1.6 to 3 times too large."}, "notes": ["The gradients are for atoms at rest. Vzz is the tensor's principal value of largest size. A coupling is the size of eQVzz/h, for the isotope's tabulated quadrupole moment Q (Stone, IAEA, INDC(NDS)-0833, 2021). A site's number counts its element's sites in the structure's order.", "The gradients are those of the magnetic state, whose order, uneven filling of the orbitals or slight distortion can give a site a gradient or an asymmetry that the structure's symmetry forbids. Where it makes a site's atoms differ, the largest is given. An NQR line leaves out the hyperfine field of that order, which would split it.", "The remaining notes are on the crystal's structure and ground state.", "Without a U, r²SCAN can turn an insulating oxide or halide with moments into a metal.", "r²SCAN can give a metal moments that are too large, or that the real one lacks, and can choose the wrong order."], "caution": "Some of these results are doubtful; see the notes after them.", "values": {"sites": {"Ag": {"Vzz_1e21_V_per_m2": -9.87, "asymmetry": 0.39}, "Al": {"Vzz_1e21_V_per_m2": 0.99, "asymmetry": 0.35, "Vzz_axis": "towards a neighbouring F", "isotope": "27Al", "quadrupole_coupling_size_MHz": 3.52, "highest_NQR_line_MHz": 1.03}, "F1": {"Vzz_1e21_V_per_m2": -9.68, "asymmetry": 0.55}, "F2": {"Vzz_1e21_V_per_m2": -6.97, "asymmetry": 0.7}, "F3": {"Vzz_1e21_V_per_m2": 4.06, "asymmetry": 0.3}}}, "structure": {"cell": {"a": 5.518, "b": 5.588, "c": 9.699, "beta": 122.45}, "sites": [["Ag", "4e", 0.3162, 0.0843, 0.7884], ["Al", "2a", 0, 0, 0], ["F", "4e", 0.024, 0.1025, 0.1874], ["F", "4e", 0.2357, 0.7464, 0.6098], ["F", "4e", 0.3113, 0.1766, 0.053]], "relaxed_in": "r²SCAN", "starting_structure": "a calculated one from the Alexandria database"}, "ground_state": {"method": "r²SCAN", "program": "dft", "energy_above_hull_meV_per_atom": 42, "magnetic_order": "ferromagnetic", "kind_of_order_is_decided_in_this_method": false}, "notes_on_the_results": {"notes": ["By Löwdin's projections, Al's p orbital along the axis of Vzz holds 0.38 electrons, and the two across it 0.38 each on average. These counts move charge from anions to cations, so they compare only between sites with like neighbours, and to about 0.03 electron. In our tests an imbalance of under 0.2 electron followed the gradient poorly.", "At Ag, F1, F2 and F3, a coarser mesh of k-points may change the gradient by up to a quarter, or by 0.04 × 10²¹ V/m² where it is small.", "The remaining notes are on the crystal's structure and ground state.", "The magnetic order is undecided, since the lowest states are too close to rank with confidence."]}, "run_times": {"this_property": ["r²SCAN single point with electric field gradients, 2 runs (18 atoms, spin-polarised): 47 s (360 k-points) and 85 s (756 k-points) on 16 vCPUs (AMD EPYC).", "r²SCAN single point (18 atoms, 360 k-points, spin-polarised): 49 s on 16 vCPUs (AMD EPYC).", "Together these used 48 vCPU-minutes."]}}